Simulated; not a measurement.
{"formula": "As2Te3", "space_group": "C2/m", "property": "point defect", "of": {"defect": "F on Te's site", "site": ["Te", "4i", 0.2787, 0, 0.336]}, "method": {"name": "HSE06 supercell at one k-point, with the atoms relaxed from where r²SCAN+rVV10 left them after a search in PBEsol, and corrected for its size, with r²SCAN+rVV10's changes of energy in a larger supercell of 100 atoms", "program": "VASP 6.6.1, with our DFT code for the band gap and the permittivities, and pydefect 0.10.1 for the correction", "known_error": "Twenty donors' levels were 0.13 eV from measured ones on average, but the eight deeper than 0.1 eV were 0.3 off and the worst 1.2; those tests had no larger supercell and no relaxation in the hybrid."}, "notes": ["Only the nearest neighbours are listed, so longer bonds may be left out. An element's sites are numbered in the order in which the structure lists them.", "The remaining notes are on the crystal's structure and ground state.", "Without spin–orbit coupling, a narrow gap in r²SCAN+rVV10 of a compound of Sb, Te, Hg or Tl can be too wide as well as too narrow.", "With spin–orbit coupling a gap in r²SCAN+rVV10 is usually too narrow, so it needn't be nearer the real one than the gap without."], "values": {"host_band_gap_eV": 0.75, "stable_charges": [1, -1], "transition_levels": [{"charges": "+1/-1", "above_valence_band_eV": 0.57, "below_conduction_band_eV": 0.18}]}, "structure": {"cell": {"a": 14.624, "b": 4.022, "c": 9.994, "beta": 94.77}, "sites": [["As", "4i", 0.1179, 0, 0.4386], ["As", "4i", 0.295, 0, 0.8586], ["Te", "4i", 0.1284, 0, 0.9681], ["Te", "4i", 0.2787, 0, 0.336], ["Te", "4i", 0.465, 0, 0.712]], "relaxed_in": "r²SCAN+rVV10", "starting_structure": "a measured one from the Crystallography Open Database"}, "ground_state": {"method": "r²SCAN+rVV10", "program": "our DFT code", "energy_above_hull_meV_per_atom": 0, "magnetic_order": "none"}, "notes_on_the_results": {"notes": ["Charges from +1 to −1 were calculated, in a supercell of 50 atoms whose images lie 10.0 Å apart. There, at one mean-value k-point, away from Γ, VASP relaxed 27 defect structures with PBEsol, and then, with r²SCAN+rVV10, the best at each charge that the defect held. A relaxation stops, often at its first step in the second functional, once it is predicted to gain under 4 meV more in the first or 8 meV in the second, and that gain is counted. One that runs out of steps may have up to 50 meV left. The size correction (after Kumagai and Oba) uses a static permittivity of 21 to 137 by axis. Each of three sites of Te had its own search through the charges. The numbers here are for the site Te2, on which the defect costs least in r²SCAN+rVV10, to within 0.05 eV, at a charge of −1.", "VASP then relaxed the perfect cell and three of the defect's structures in HSE06, on the same lattice but without dispersion forces. The perfect cell's atoms moved by up to 0.04 Å, which gained 0.11 eV, and the defect's structures were given the same moves beforehand. The valence-band top is the perfect cell's highest level, moved by r²SCAN's step from its k-point to the true top. The gap of 0.75 eV is HSE06's by our DFT code on r²SCAN's structure, less the 0.01 eV by which relaxing narrowed it at the cell's k-point. These values leave out spin–orbit coupling, which narrows the ground state's gap by 0.14 eV.", "With r²SCAN+rVV10, VASP also relaxed the states that are stable or nearly so in a larger supercell, of 100 atoms whose images lie 14.6 Å apart, and corrected them likewise. That changed their energies by +0.08 eV at +1, 0.00 eV at 0 and −0.09 eV at −1. HSE06 wasn't run in that cell, and its energies at those charges are given the same changes.", "As the Fermi level rises through the gap, the defect's charge goes from +1 to −1. (+1/−1) lies 0.57 eV above the valence-band top and 0.18 eV below the conduction-band bottom. It takes more than one electron at once (negative U), and there the charge 0 lies 0.18 eV higher by a hydrogen-like estimate.", "Counting from the valence-band top, the study from r²SCAN+rVV10's energies, in HSE06's gap of 0.76 eV on r²SCAN's structure, has (+1/−1) at 0.51 eV.", "At a charge of +1, it has 1 As at 1.79 Å, where Te had 3 As at 2.62 to 2.92 Å, and lies 1.1 Å off the site. At a charge of −1, it has 2 As at 1.86 to 2.92 Å, where Te had 3 As at 2.62 to 2.92 Å, and lies 0.9 Å off the site, and one As atom has moved 0.8 Å away from the defect's site.", "The defect's own relaxation in HSE06 gained 0.03 eV at +1, 0.05 eV at 0 and 0.07 eV at −1.", "The levels on the other sites are only for information, and are from r²SCAN+rVV10's energies in the first supercell, counted from HSE06's valence-band top. On Te3 it costs 0.12 eV more in mid-gap, and has (+1/−1) at 0.59 eV. On Te1 it costs 0.01 eV more in mid-gap, and has (+1/−1) at 0.62 eV."]}, "run_times": {"this_property": ["Our DFT code, r²SCAN single point, 2 runs (10 atoms): 6 s (40 k-points) and 16 s (120 k-points) on 4 vCPUs.", "Our DFT code, r²SCAN single point with band energies, 2 runs (10 atoms, 96 k-points): 3 s (bands at 26 k-points) and 3 s (bands at 141 k-points) on one H100 GPU.", "Our DFT code, r²SCAN single point with band energies, 2 runs (10 atoms, 96 k-points): 7 s (bands at 86 k-points) and 7 s (bands at 70 k-points) on 16 vCPUs (AMD EPYC).", "Our DFT code, r²SCAN single point with band energies (10 atoms, 81 k-points, bands at 4 k-points): 10 s on 4 vCPUs (Intel Xeon 6975P-C).", "Our DFT code, HSE06 single point with band energies (10 atoms, 60 k-points, bands at 12 k-points): 4.5 min on 16 vCPUs (AMD EPYC).", "Our DFT code, r²SCAN DFPT Γ-point phonons, permittivity and Born charges with their ground state (10 atoms, 120 k-points, 1,120-point k-mesh for the density and further k-points of its own for the field's response): 12 s on one H100 GPU.", "pydefect, finite-size charge corrections, 28 runs: 2 to 4 s each on 4 vCPUs (AMD EPYC), summing to 79 s.", "Its runs, timed or not, include those on the perfect crystal, and the semilocal search for the defect's structures."]}}